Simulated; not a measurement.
{"formula": "ZnMnF4", "space_group": "P2_1/c", "property": "band gap", "method": {"name": "HSE06, without phonons or spin–orbit coupling", "program": "dft", "known_error": "We have no test on such salts of divalent manganese, and in our tests on ten ionic halides without moments, to which it gave 4 to 6 eV, HSE06 was 1.1 to 2.6 eV narrower than the measured band gap."}, "notes": ["Whether the gap is direct is judged in the zone of the magnetic cell, which is twice as large as the crystal's primitive cell and folds its bands.", "Excitations within a partly filled d shell can absorb light far below this gap.", "The remaining notes are on the crystal's structure and ground state.", "r²SCAN+U can choose the wrong magnetic order, or give one to a crystal that really has none."], "structure": {"cell": {"a": 5.746, "b": 4.818, "c": 5.751, "beta": 111.73}, "sites": [["Zn", "2a", 0, 0, 0], ["Mn", "2d", 0.5, 0, 0.5], ["F", "4e", 0.1423, 0.2031, 0.3387], ["F", "4e", 0.3416, 0.6808, 0.6387]], "relaxed_in": "r²SCAN+U (U = 1.7 eV on Mn)", "starting_structure": "a calculated one from the Alexandria database"}, "values": {"band_gap_eV": 4.48, "gap_type": "direct", "least_direct_gap_eV": 4.48, "sizes_of_the_largest_moments_within_atomic_spheres_μB": {"Mn": 4.26}}, "ground_state": {"method": "r²SCAN+U", "program": "dft", "energy_above_hull_meV_per_atom": 3, "band_gap_eV": 3.26, "magnetic_order": "antiferromagnetic"}, "run_times": {"this_property": ["HSE06 single point with band energies (24 atoms, 18 k-points, bands at 6 k-points, spin-polarised): 50 s on 16 vCPUs (AMD EPYC)."]}}